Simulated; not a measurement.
{"formula": "C12H14AgF6N6Sb", "space_group": "C2/c", "property": "relaxed structure and formation energy", "method": {"name": "r²SCAN+rVV10", "program": "dft", "known_error": "On molecular and organic crystals with hydrogen in our tests, none with a Hubbard U, it put 14 formation energies 0.1 eV per atom below their measured enthalpies, and made volumes 5% too small, on average. Its competing phases and elements may have used any of our builds. Put on one zero, their energies agreed within 0.13 meV per atom in nine of ten, but about one magnetic run in fifty ended in another state."}, "notes": ["The values with spin–orbit coupling rest on a further run, with no atom moved. All the others leave it out.", "The hull is built from a list of measured and predicted phases of these elements, in the same method. Most of those were relaxed by a learned potential and then loosely by DFT, which in a few left the potential's cell as it was.", "In our tests the cohesive energies of 22 transition metals missed by 0.4 eV per atom on average, and a compound carries its elements' errors in proportion.", "The formation energy leaves out zero-point energy, which matters with so much hydrogen.", "An organic compound can lie far above the hull and still keep, since its bonds change only over high barriers.", "The groups are judged by their atoms' distances, and leave out bonds to metals.", "A label such as C1 counts that element's sites, in the structure's order.", "Our list of phases has no other structure of this formula, so none was compared.", "r²SCAN+rVV10 puts Cu's and Ag's filled d levels too high, so such a compound's gap is typically 0.6 to 1.1 eV too narrow, and can close."], "values": {"formation_energy_eV_per_atom": -0.481, "energy_above_hull_meV_per_atom": 241, "cohesive_energy_eV_per_atom": 4.61, "band_gap_eV": 2.24, "gap_is_direct": true, "least_direct_gap_eV": 2.24, "density_g_per_cm3": 2.52, "volume_Å3_per_atom": 9.64, "magnetic_order": "none", "formation_energy_with_spin_orbit_eV_per_atom": -0.48, "band_gap_with_spin_orbit_eV": 2.24, "least_direct_gap_with_spin_orbit_eV": 2.24, "covalent_groups_of_non_metals_per_formula_unit": {"C12H14N6": 1}, "dimensions_of_bonding": 1, "is_polar": false, "nearest_neighbours_Å": {"C–H": 1.08, "C–N": 1.32, "Sb–F": 1.89, "Ag–N": 2.1}, "neighbours": {"Ag": "2 N at 2.10 Å (180° apart) [2 more N at 3.07 Å]", "Sb": "6 F (2 at 1.89 and 4 at 1.90 Å) [SbF₆ octahedron]", "C1 and C2": "2 H at 1.08 to 1.09 Å (107 to 109° apart), 1 N at 1.46 Å and 1 C at 1.53 Å (N–C–C 109 to 111°)", "C3": "2 N at 1.34 and 1.37 Å and 1 C at 1.41 Å", "C4, C5 and C6": "1 H at 1.08 Å, 1 N at 1.32 to 1.34 Å and 1 C at 1.39 to 1.41 Å (N–C–C 119 to 123°)", "N1": "3 C (1 at 1.37 and 2 at 1.46 Å)", "N2": "2 C at 1.32 and 1.34 Å (118° apart)", "N3": "2 C at 1.33 and 1.34 Å (119° apart) and 1 Ag at 2.10 Å", "H1, H2, H3, H4, H5, H6 and H7": "1 C at 1.08 to 1.09 Å", "F1, F2, F3 and F4": "1 Sb at 1.89 to 1.90 Å"}, "lowest_mixture_of_other_formulas": [{"formula": "(NH4)2SbF5", "space_group": "P2_1/m", "share_of_atoms": 0.333, "formation_energy_eV_per_atom": -1.366, "structure_is_from": "the Materials Project"}, {"formula": "C", "share_of_atoms": 0.3}, {"formula": "NH4F", "space_group": "P-43m", "share_of_atoms": 0.275, "formation_energy_eV_per_atom": -0.962, "structure_is_from": "our own calculations"}, {"formula": "N2", "space_group": "P4_2/mnm", "share_of_atoms": 0.062, "formation_energy_eV_per_atom": -0.047, "structure_is_from": "the Materials Project"}, {"formula": "Ag", "share_of_atoms": 0.025}, {"formula": "Sb", "share_of_atoms": 0.004}], "energy_above_that_mixture_meV_per_atom": 241}, "structure": {"cell": {"a": 15.161, "b": 6.679, "c": 15.936, "beta": 107.02}, "sites": [["Ag", "4c", 0.25, 0.25, 0], ["Sb", "4e", 0, 0.5571, 0.25], ["C", "8f", 0.0418, 0.042, 0.4331], ["C", "8f", 0.0558, 0.1133, 0.0736], ["C", "8f", 0.1505, 0.18, 0.5674], ["C", "8f", 0.1653, 0.3552, 0.5235], ["C", "8f", 0.231, 0.0317, 0.3483], ["C", "8f", 0.2497, 0.2006, 0.3061], ["N", "8f", 0.0971, 0.0251, 0.5246], ["N", "8f", 0.1921, 0.1582, 0.6536], ["N", "8f", 0.2242, 0.4946, 0.5662], ["H", "8f", 0.0376, 0.1072, 0.9042], ["H", "8f", 0.0541, 0.2628, 0.0452], ["H", "8f", 0.0743, 0.1387, 0.3961], ["H", "8f", 0.0971, 0.1173, 0.1419], ["H", "8f", 0.1299, 0.3854, 0.4553], ["H", "8f", 0.1822, 0.0812, 0.815], ["H", "8f", 0.2165, 0.2201, 0.2365], ["F", "4e", 0, 0.2739, 0.25], ["F", "4e", 0, 0.8401, 0.25], ["F", "8f", 0.0349, 0.4483, 0.645], ["F", "8f", 0.1254, 0.4381, 0.82]], "relaxed_in": "r²SCAN+rVV10", "before_relaxation": {"source": "a measured one from the Crystallography Open Database", "space_group": "C2/c", "cell": {"a": 15.741, "b": 6.602, "c": 16.57, "beta": 109.11}, "sites": [["Ag", "4c", 0.25, 0.25, 0], ["Sb", "4e", 0, 0.5594, 0.25], ["C", "8f", 0.0341, 0.0479, 0.4328], ["C", "8f", 0.0572, 0.1232, 0.067], ["C", "8f", 0.15, 0.1712, 0.563], ["C", "8f", 0.1645, 0.35, 0.5223], ["C", "8f", 0.2315, 0.0436, 0.3523], ["C", "8f", 0.248, 0.2132, 0.3134], ["N", "8f", 0.095, 0.0182, 0.5197], ["N", "8f", 0.194, 0.1429, 0.6465], ["N", "8f", 0.2237, 0.4896, 0.5648], ["H", "8f", 0.0254, 0.0795, 0.9033], ["H", "8f", 0.0492, 0.2529, 0.0394], ["H", "8f", 0.0594, 0.1437, 0.4035], ["H", "8f", 0.0966, 0.1369, 0.1249], ["H", "8f", 0.1302, 0.371, 0.4633], ["H", "8f", 0.188, 0.0545, 0.8212], ["H", "8f", 0.2156, 0.2285, 0.2536], ["F", "4e", 0, 0.2799, 0.25], ["F", "4e", 0, 0.8394, 0.25], ["F", "8f", 0.043, 0.4455, 0.658], ["F", "8f", 0.1156, 0.4352, 0.8286]]}}, "measured": ["Measured at 200 K: a = 15.741 Å, b = 6.602 Å, c = 16.570 Å and β = 109.11° (Hsu et al., CrystEngComm, 2010; COD 7212573). The relaxed volume is 5.2% smaller. In the measured cell, the relaxed fractional coordinates put every atom but H within 0.25 Å of its measured place, and every H within 0.31 Å. A measured place of H is often rough, above all where it was found with X-rays, which hardly see H and put it too near the atom that it is bonded to. One Sb atom's 6 nearest F in the measured crystal lie at a mean of 1.86 Å, and in the relaxed one the same atoms lie at a mean of 1.90 Å. Either the calculation or the measurement may be at fault, since published coordinates are often much less sure than the cell."], "notes_on_the_results": {"notes": ["DFT reaches this structure both by itself and after a learned potential has taken the relaxation's first steps. No distortion of lower symmetry was looked for, except any that an order of spins or orbitals brings, so the crystal may be unstable against one.", "Its volume ends 5% smaller than in the measured structure from which it began. The calculation leaves out thermal and zero-point expansion.", "The strongest bonds, judged by their lengths, form chains and separate SbF₆ groups, and the shortest contact between those is H–H at 2.10 Å. That joins two of one kind of part, and not parts of different kinds. Between atoms other than H it is F–F at 2.90 Å.", "The formation energy is relative to fcc Ag, rhombohedral Sb, graphite, N₂ molecules, H₂ molecules and F₂ molecules.", "The NH₄F in the mixture lies 11 meV per atom below a measured form, which is in space group P6_3mc (COD 2107259).", "No moments survive from a start with parallel spins.", "The band gap is direct, at the zone-boundary point k = (0.5, 0.5, −0.5). The valence bands are as high at Γ, to within 0.01 eV. Here k is in the reciprocal axes of the conventional cell."]}, "run_times": {"relaxation_and_ground_state": ["The learned potential PET-MAD, first guess at the structure, which DFT may not use (80 atoms): 33 s on 4 vCPUs (AMD EPYC).", "r²SCAN+rVV10 single point, 3 runs (80 atoms, 15 k-points): from 10 s to 20 s (spin-polarised) on 16 vCPUs (AMD EPYC), summing to 44 s.", "r²SCAN+rVV10 relaxation, 4 runs (80 atoms): from 14 s (15 k-points, 3 steps) to 59 s (15 k-points, 16 steps) on 16 vCPUs (AMD EPYC), summing to 2.2 min.", "r²SCAN+rVV10 single point with band energies, 2 runs (80 atoms, 15 k-points): 28 s (bands at 44 k-points) and 30 s (bands at 51 k-points) on 16 vCPUs (AMD EPYC).", "r²SCAN+rVV10+SOC single point with band energies (80 atoms, 15 k-points, bands at 8 k-points): 38 s on 16 vCPUs (AMD EPYC).", "Together these used 75 vCPU-minutes."]}}